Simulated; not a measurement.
{"property": "XPS core-level shifts at a defect", "host": "4H-SiC", "formula": "SiC", "space_group": "P6_3mc", "defect": "P on a site of Si next to S on a site of C", "symbol": "P_Si–S_C(+1)", "charge": 1, "series": ["Core-level shifts of P in 4H-SiC", "Core-level shifts of S in 4H-SiC", "Core-level shifts of the host's atoms around a guest on a site of Si next to S on a site of C in 4H-SiC"], "method": "Every value is calculated by DFT, and not measured, in the plane-wave PAW program VASP 6.6.1. The cell has 160 sites, on a lattice from r²SCAN in our DFT code, with one mean-value k-point, a cutoff of 410 eV and the PAW files C, P_GW, S_GW and Si_GW. The start is the lowest state of this charge in an earlier search of many sites, shapes and spins, in r²SCAN and HSE06. Its relaxation is in the meta-GGA r²SCAN, as a closed shell. That state's bonds, charges and core levels are used to choose at most three atoms, within 5.5 Å of the defect. On that structure, r²SCAN, the screened hybrid HSE06 and the GGA PBEsol give each one's binding energy as the difference of two total energies (ΔSCF), without and with a whole core hole. Its electron leaves the cell, the valence electrons relax, and the atoms and the other core electrons are held. The hole has no spin, and there is no spin–orbit coupling. Such an energy holds a constant of the PAW file, so only its shift is given, from a reference in the same supercell. Our own code aligns each cell with the perfect one by its far atoms' core levels, and takes out the potential of a charged defect's images, as Kumagai and Oba's point charges (Phys. Rev. B 89, 195205) in the crystal's calculated static permittivity. Bader charges are from critic2, with the smooth valence density summed in the whole density's basins, so they can differ from all-electron ones. The warm-ups start from neutral atoms' density, which in a charged cell draws a harmless warning from VASP's mixer (BRMIX).", "definitions": "A positive shift is to a higher binding energy. It's that between two peaks of one sample, with one Fermi level, in the limit of few defects. A defect that moves the Fermi level also moves all the peaks together, which isn't counted. A charged defect's own potential is counted, with no screening by free carriers or by a nearby defect of the other sign. The initial-state part is from the Kohn–Sham core level in the ground state, and the screening part is the rest, which is negative where the electrons screen the hole better than at the reference. The final state is the one that an SCF with a closed shell reached, and there are no satellites, widths or intensities. Few atoms lie beside a dilute defect, so a shift doesn't show that its peak could be seen. A small v is a vacancy.", "lab_check": "This method missed its lab check, whose mark was a mean miss of 25%. On 36 shifts of a host's atom with one or two known bonds changed, r²SCAN's mean miss was 0.63 eV, or 56% of the measured shifts' mean size (59% in HSE06 and 52% in PBEsol). Of the 34 that were measured at 0.3 eV or more, it gave 33 the right sign and 1 almost no shift, but it gave the smaller shift of Si–H in silicon the wrong sign. All are lines of O, C, Si, Ge or As, so no metal's line was checked, and none was measured at a lone defect in a bulk crystal. They are of the same bond at a surface, at an interface or in a film, where its strain, screening and charge differ. Our shift was too large in 13 of the 14 where our defect was charged (mostly O–H), and too small in 15 of the 22 where it was neutral. On 6 shifts between two forms of a guest, mostly in heavily doped or implanted samples, r²SCAN's mean miss was 2.55 eV (89%), with every sign right. Most of that miss is from two shifts in SiO₂ between forms of opposite charge, which it made about 2.5 times too large.", "known_error": "In our tests in r²SCAN, a cell about twice as large moved 35 shifts at 16 charged defects by a mean 0.02 eV (1.5% of their mean size) and at most 0.08, and 12 shifts at 6 neutral ones by a mean 0.04 eV (6%) and at most 0.15, at a deep defect in silicon. A cutoff of 600 eV with harder PAW files for the light elements moved 20 shifts by a mean 0.01 eV (0.7%). Like atoms' core levels in the perfect cells differ by up to 0.04 eV, and mostly by under 0.01, so a shift of under 0.1 eV means little. Searching 61 defects again, with three times the random moves, found a lower state at 7 of their 183 stable charges (4%).", "notes": ["In our tests on a few gas molecules, the frozen core of this PAW file for P made P 2p shifts about 8% larger than all-electron ΔSCF's in PySCF.", "In our tests on a few gas molecules, the frozen core of this PAW file for S made S 2p shifts about 6% larger than all-electron ΔSCF's in PySCF."], "lines": [{"line": "P 2p", "atom": "P1", "which": "the defect's own P", "neighbours_in_r²SCAN": "3 C at 1.81 Å and 3 Si at 2.47 to 2.48 Å", "Bader_charge_in_r²SCAN_e": 1.35, "against": "the line of P_Si(+1) in the same crystal", "shift_eV": {"r²SCAN": -1.75, "HSE06": -1.83, "PBEsol": -1.6}, "agreement_between_methods": "The three methods agree on the sign. They span 0.23 eV, or 13% of their mean size.", "parts_in_r²SCAN_eV": {"initial_state": -1.48, "screening": -0.27}, "alignment_and_images_included_in_r²SCAN_eV": 0.07, "reference_sites_in_r²SCAN": [{"neighbours": "4 C at 1.82 Å", "Bader_charge_e": 2.33}]}, {"line": "S 2p", "atom": "S2", "which": "the defect's own S", "neighbours_in_r²SCAN": "3 Si at 2.14 to 2.15 Å and 1 P at 2.63 Å", "Bader_charge_in_r²SCAN_e": -1.49, "against": "the line of S_C(+2) in the same crystal", "shift_eV": {"r²SCAN": -1.27, "HSE06": -1.28, "PBEsol": -1.19}, "agreement_between_methods": "The three methods agree on the sign. They span 0.09 eV, or 7% of their mean size.", "parts_in_r²SCAN_eV": {"initial_state": -1.31, "screening": 0.04}, "alignment_and_images_included_in_r²SCAN_eV": -0.34, "reference_sites_in_r²SCAN": [{"neighbours": "4 Si at 2.18 to 2.19 Å", "Bader_charge_e": -1.59}]}, {"line": "C 1s", "atom": "C3", "which": "the C whose bonds the defect changes most, or one of several such, which is on or near a site of its own, 1.8 Å from the nearest part of the defect", "neighbours_in_r²SCAN": "1 P at 1.81 Å and 3 Si at 1.89 to 1.91 Å", "Bader_charge_in_r²SCAN_e": -2.49, "against": "the line of C on the same kind of site in the perfect crystal", "shift_eV": {"r²SCAN": 0.83, "HSE06": 0.83, "PBEsol": 0.82}, "shift_from_the_mean_line_of_all_its_sites_eV": {"r²SCAN": 0.8, "HSE06": 0.8, "PBEsol": 0.79}, "agreement_between_methods": "The three methods agree on the sign. They span 0.01 eV, or 1% of their mean size.", "parts_in_r²SCAN_eV": {"initial_state": 0.97, "screening": -0.14}, "alignment_and_images_included_in_r²SCAN_eV": 0.4, "reference_sites_in_r²SCAN": [{"is_this_atom's": true, "share": 0.5, "neighbours": "4 Si at 1.88 to 1.90 Å", "Bader_charge_e": -2.73, "shift_from_the_mean_eV": -0.03}, {"share": 0.5, "neighbours": "4 Si at 1.89 Å", "Bader_charge_e": -2.73, "shift_from_the_mean_eV": 0.03}]}], "structure_in_r²SCAN": {"shape": "One P lies 0.80 Å from a 4-fold site of Si, with 3 C at 1.81 Å and 3 Si at 2.47 to 2.48 Å. One S lies on a 4-fold site of C, with 3 Si at 2.14 to 2.15 Å and 1 P at 2.63 Å. Those two atoms are 2.63 Å apart. The site of Si that holds P is of kind 1 of 2, which has 4 C at 1.88 to 1.89 Å in the perfect crystal. The site of C that holds S is of kind 1 of 2, which has 4 Si at 1.88 to 1.90 Å in the perfect crystal.", "largest_force_eV_per_Å": 0.02, "triplet_above_the_closed_shell_at_this_structure_and_k_point_eV": 1.89, "nearest_and_most_shifted_atoms": {"columns": "atom, x, y and z (Å from the defect's middle), Bader charge (e), and initial-state shift (eV; C 1s, P 2p, S 2p and Si 2p) from its own site in the perfect crystal, or for one of the defect's own atoms from its reference", "rows": ["P1 -0.001 1.241 0.441 +1.35 -1.48", "S2 0.001 -1.241 -0.441 -1.49 -1.31", "C3 -1.553 1.388 -0.469 -2.49 +0.97", "C4 1.553 1.395 -0.466 -2.49 +0.98", "C5 0.001 0.490 2.084 -2.50 +0.94", "Si6 1.731 -2.306 0.238 +2.73 +0.85", "Si7 -1.733 -2.309 0.238 +2.73 +0.87", "Si8 0.001 -1.303 -2.593 +2.72 +0.86", "Si9 -1.506 3.179 0.196 +2.74 +0.28", "Si10 -0.001 2.316 2.672 +2.73 +0.29", "Si11 1.516 3.193 0.192 +2.73 +0.29", "C12 1.565 3.185 2.080 -2.74 +0.15", "C13 -1.567 3.183 2.082 -2.74 +0.15", "C14 0.000 4.084 -0.480 -2.73 +0.15", "C15 1.554 -2.193 2.073 -2.73 +0.54", "C16 3.105 -1.299 -0.463 -2.73 +0.56", "C17 -1.558 -2.196 2.072 -2.73 +0.56", "C18 -3.108 -1.305 -0.461 -2.73 +0.56"]}, "references": {"P_Si(+1)": "One P lies on a 4-fold site of Si, with 4 C at 1.82 Å. The site of Si that holds P is of kind 1 of 2, which has 4 C at 1.88 to 1.89 Å in the perfect crystal.", "S_C(+2)": "One S lies on a 4-fold site of C, with 4 Si at 2.18 to 2.19 Å. The site of C that holds S is of kind 1 of 2, which has 4 Si at 1.88 to 1.90 Å in the perfect crystal."}, "primitive_cell_Å": ["3.0779 0.0000 0.0000", "-1.5390 2.6655 0.0000", "0.0000 0.0000 10.0772"], "supercell_matrix": [[0, 4, 0], [2, -1, -1], [-5, -2, 0]], "nearest_image_Å": 12.3}, "run_times": ["r²SCAN relaxation in VASP, with core levels and a triplet's single point, 3 runs (160 atoms): 224 to 464 s each on 16 vCPUs (AMD EPYC, Intel Xeon).", "r²SCAN relaxation of the perfect cell in VASP, with core levels and Bader charges (160 atoms): 369 s on 16 vCPUs (AMD EPYC).", "r²SCAN single point in VASP, and its Bader charges in critic2, 4 runs (160 atoms): 178 to 301 s each on 16 vCPUs (AMD EPYC).", "r²SCAN single points without a core hole and with each, in VASP, from a semilocal warm-up, 4 runs (160 atoms): 296 to 752 s each on 16 vCPUs (AMD EPYC, Intel Xeon).", "HSE06 single point without a core hole, in VASP, from a semilocal warm-up, 4 runs (160 atoms): 537 to 710 s each on 16 vCPUs (AMD EPYC, Intel Xeon).", "HSE06 single point with a core hole, in VASP, from a semilocal warm-up, 7 runs (160 atoms): 541 to 790 s each on 16 vCPUs (AMD EPYC).", "PBEsol single points without a core hole and with each, in VASP, from a semilocal warm-up, 4 runs (160 atoms): 174 to 323 s each on 16 vCPUs (AMD EPYC, Intel Xeon).", "PBEsol single point without a core hole, in VASP, from a semilocal warm-up (160 atoms): 72 s on 16 vCPUs (AMD EPYC)."]}